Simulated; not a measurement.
{"formula": "Ba2Fe2O5", "space_group": "C2/c", "property": "relaxed structure and formation energy", "method": {"name": "r²SCAN+U (U = 2.5 eV on Fe)", "program": "dft", "known_error": "On oxides and halides with a U in our tests, it missed measured formation enthalpies by 0.03 eV per atom and volumes by 1% on average. Its competing phases and elements may have used any of our builds. Put on one zero, their energies agreed within 0.13 meV per atom in nine of ten, but about one magnetic run in fifty ended in another state."}, "notes": ["A learned potential took the relaxation's first steps, and DFT finished it. No distortion of lower symmetry was looked for, except any that an order of spins or orbitals brings, so the crystal may be unstable against one.", "The hull is built from a list of measured and predicted phases of these elements, in the same method. Most of those were relaxed by a learned potential and then loosely by DFT, which in a few left the potential's cell as it was.", "The energies of the metals with a U, and of O₂, F₂ and Cl₂, each have a shift that is fitted to measured formation enthalpies.", "A label such as O1 counts that element's sites, in the structure's order.", "The formation energy is relative to bcc Ba, Fe's fitted energy and O₂'s fitted energy.", "In our tests on oxides, the gap in r²SCAN with a U missed measured ones by 0.5 eV on average, and was about as often too wide as too narrow.", "r²SCAN+U can choose the wrong magnetic order, or give one to a crystal that really has none."], "structure": {"cell": {"a": 8.567, "b": 8.28, "c": 8.239, "beta": 91.08}, "sites": [["Ba", "8f", 0.2357, 0.4654, 0.7002], ["Fe", "8f", 0.0294, 0.2233, 0.975], ["O", "4a", 0, 0, 0], ["O", "4c", 0.25, 0.25, 0], ["O", "4e", 0, 0.7414, 0.25], ["O", "8f", 0.106, 0.347, 0.4147]], "relaxed_in": "r²SCAN+U (U = 2.5 eV on Fe)", "before_relaxation": {"source": "a calculated one from the Open Quantum Materials Database", "space_group": "C2/c", "cell": {"a": 8.659, "b": 8.309, "c": 8.2, "beta": 90.94}, "sites": [["Ba", "8f", 0.2395, 0.4636, 0.7004], ["Fe", "8f", 0.029, 0.2258, 0.977], ["O", "4a", 0, 0, 0], ["O", "4c", 0.25, 0.25, 0], ["O", "4e", 0, 0.7332, 0.25], ["O", "8f", 0.1081, 0.345, 0.4122]]}}, "values": {"formation_energy_eV_per_atom": -2.345, "energy_above_hull_meV_per_atom": 21, "band_gap_eV": 3.25, "gap_is_direct": false, "least_direct_gap_eV": 3.3, "density_g_per_cm3": 5.3, "volume_Å3_per_atom": 16.23, "magnetic_order": "antiferromagnetic", "kind_of_order_is_decided_in_this_method": true, "net_moment_μB_per_formula_unit": 0.0, "dimensions_of_bonding": 3, "is_polar": false, "nearest_neighbours_Å": {"Fe–O": 1.81, "Ba–O": 2.62}, "neighbours": {"Ba": "10 O at 2.62 to 3.43 Å and 2 Fe at 3.29 and 3.34 Å", "Fe": "4 O at 1.81 to 1.91 Å [FeO₄ tetrahedron, angles 102 to 122°]", "O1": "2 Fe at 1.88 Å (180° apart) and 4 Ba (2 at 2.84 and 2 at 3.33 Å)", "O2": "2 Fe at 1.91 Å (180° apart) and 4 Ba (2 at 2.88 and 2 at 3.05 Å)", "O3": "2 Fe at 1.89 Å (162° apart) and 4 Ba (2 at 2.69 and 2 at 3.34 Å)", "O4": "1 Fe at 1.81 Å and 3 Ba (1 at 2.62, 1 at 2.76 and 1 at 3.08 Å)"}, "shortest_distances_of_other_pairs_Å": {"Fe–Fe": 3.73}, "lowest_mixture_of_other_formulas": [{"formula": "Ba3Fe2O6", "space_group": "I4/mmm", "share_of_atoms": 0.611, "formation_energy_eV_per_atom": -2.464, "structure_is_by_analogy": true}, {"formula": "BaFe2O4", "space_group": "Cmc2_1", "share_of_atoms": 0.389, "formation_energy_eV_per_atom": -2.172, "structure_is_from": "the Materials Project"}], "energy_above_that_mixture_meV_per_atom": 6}, "notes_on_the_results": {"notes": ["Through its 10 O, Ba shares faces with 6 Ba and 1 Fe, edges with 2 Ba and 6 Fe, and corners with 8 Ba and 1 Fe. Through its 4 O, Fe shares a face with 1 Ba, edges with 6 Ba, and corners with 1 Ba and 3 Fe (Fe–O–Fe 162 to 180°).", "The crystal lies 21 meV per atom above another structure of this formula, one from the Materials Project in space group P2_1/c. That structure has a formation energy of −2.365 eV per atom and 15.1 Å³ per atom, and is listed with 126 atoms in its primitive cell. On its own mesh of k-points, that structure's gap is 2.2 eV in r²SCAN+U (a full calculation may find another magnetic order, and a gap that differs by about 1 eV).", "Occupations of the d shells' natural orbitals, out of 1 for each spin, with U = 2.5 eV on Fe: Fe, majority 1.00, 0.99 × 3, 0.98 and minority 0.25, 0.23 × 2, 0.15, 0.13.", "The band gap is indirect, from the zone-boundary point k = (0.5, 0.5, −0.5) to a point near k = (0, 0.83, 0). The least direct gap lies at a point near k = (0.56, 0.04, −0.48). Here k is in the reciprocal axes of the conventional cell."]}, "run_times": {"relaxation_and_ground_state": ["The learned potential PET-OMat, first guess at the structure, which DFT may not use (18 atoms): 11 s on 4 vCPUs (AMD EPYC).", "r²SCAN+U single point, 6 runs (18 atoms, 32 k-points): from 10 s (light settings) to 22 s (spin-polarised) on 4 vCPUs (Intel Xeon), summing to 1.7 min.", "r²SCAN+U single point, 9 runs (spin-polarised): from 6 s (36 atoms, 16 k-points, light settings) to 21 s (18 atoms, 150 k-points) on 16 vCPUs, summing to 1.8 min.", "r²SCAN+U relaxation, 2 runs (18 atoms, 32 k-points, spin-polarised, 5 steps): 12 to 41 s each on 16 vCPUs.", "r²SCAN+U single point with band energies, 3 runs (18 atoms, 150 k-points, spin-polarised): from 25 s (bands at 15 k-points) to 36 s (bands at 79 k-points) on 16 vCPUs (AMD EPYC), summing to 88 s.", "Together these used 74 vCPU-minutes."]}}